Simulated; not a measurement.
{"formula": "BaPdSb", "space_group": "P-6m2", "property": "electric field gradients and quadrupole couplings", "method": {"name": "r²SCAN+rVV10", "program": "our DFT code", "known_error": "In our tests on 74 crystals, 83 quadrupole couplings of various elements lay typically 10% from the measured ones, and within 25% four times in five, though small ones can be far off."}, "notes": ["The gradients are for atoms at rest. Vzz is the tensor's principal value of largest size. A coupling is the size of eQVzz/h, for the isotope's tabulated quadrupole moment Q (Stone, IAEA, INDC(NDS)-0833, 2021).", "Spin–orbit coupling is left out, which can move the gradients at and beside Sb. In our tests it moved some heavy elements' by next to nothing, and Bi's in Bi₂Se₃ by over half.", "The gradient at Pd is what is left of large parts that cancel. In our repeats of gradients over 0.3 × 10²¹ V/m² that passed our other checks, our DFT code's and VASP's sizes differed by over a quarter at 3 of 36 sites of Pd and 12 of 55 of Pt."], "caution": "Some of these results are doubtful; see the notes after them.", "structure": {"cell": {"a": 4.577, "c": 4.903}, "sites": [["Ba", "1a", 0, 0, 0], ["Pd", "1d", "1/3", "2/3", 0.5], ["Sb", "1f", "2/3", "1/3", 0.5]], "relaxed_in": "r²SCAN+rVV10", "starting_structure": "a calculated one, made by putting other elements into a structure from the Materials Project or the Crystallography Open Database and relaxing it with the learned potential PET-OMat"}, "values": {"sites": {"Ba": {"Vzz_1e21_V_per_m2": -6.64, "asymmetry": 0.0, "isotope": "137Ba", "quadrupole_coupling_size_MHz": 37.9, "highest_NQR_line_MHz": 18.9}, "Pd": {"Vzz_1e21_V_per_m2": 5.81, "asymmetry": 0.0, "isotope": "105Pd", "quadrupole_coupling_size_MHz": 92.7, "highest_NQR_line_MHz": 27.8}, "Sb": {"Vzz_1e21_V_per_m2": -15.2, "asymmetry": 0.0, "Vzz_axis": "along c", "isotope": "121Sb", "quadrupole_coupling_size_MHz": 199, "highest_NQR_line_MHz": 59.8}}}, "ground_state": {"method": "r²SCAN+rVV10", "program": "our DFT code", "energy_above_hull_meV_per_atom": 0, "magnetic_order": "none"}, "notes_on_the_results": {"notes": ["By Löwdin's projections, Sb's p orbital along the axis of Vzz holds 1.36 electrons, and the two across it 1.17 each on average. These counts move charge from anions to cations, so they compare only between sites with like neighbours, and to about 0.03 electron. In our tests an imbalance of under 0.2 electron followed the gradient poorly.", "At Ba and Pd, a coarser mesh of k-points may change the gradient by up to a quarter, or by 0.04 × 10²¹ V/m² where it is small."]}, "run_times": {"this_property": ["Our DFT code, r²SCAN+rVV10 single point with electric field gradients (3 atoms, 14,375 k-points): 16 s on 16 vCPUs (AMD EPYC).", "Our DFT code, r²SCAN+rVV10 single point with electric field gradients (3 atoms, 5,508 k-points): 27 s on 4 vCPUs (AMD EPYC).", "Our DFT code, r²SCAN+rVV10 single point (3 atoms, 3,150 k-points): 29 s on 4 vCPUs (AMD EPYC).", "Together these used 8.0 vCPU-minutes."]}}